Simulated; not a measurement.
{"material": "amorphous Ge₂₅Si₂₅Te₅₀", "nominal_atomic_percent": {"Ge": 25.0, "Si": 25.0, "Te": 50.0}, "how_its_cells_were_made": "A learned potential (a NEP) cooled 6 melts of about 100 atoms (starting temperature 1200 K) at 0.7 K/ps, under 0.3 GPa, and another, PET-MAD, annealed them. VASP, in r²SCAN+rVV10 without spin, then relaxed each glass's atoms and volume at 0 K. The melts were cooled under a load, which was chosen to bring six trial glasses near their measured densities. So fast a quench leaves more disorder than a real glass has, and the composition may really crystallise or unmix.", "cell": "Number 5 of 6. One cell's values scatter about the glass's.", "atoms_in_the_cell": {"Ge": 25, "Si": 25, "Te": 50}, "structure": {"method": "A learned potential's quench, last relaxed in r²SCAN+rVV10 by our DFT code.", "cubic_cell_side_angstrom": 14.541, "positions_angstrom": {"Ge": [[2.1, 0.57, 0.24], [1.29, 4.21, 0.2], [5.64, 3.0, 8.71], [13.69, 7.69, 10.34], [1.67, 6.51, 1.3], [14.45, 6.0, 8.61], [3.13, 10.65, 14.0], [11.68, 13.46, 12.69], [8.77, 4.81, 14.36], [2.91, 4.68, 11.82], [9.54, 2.36, 0.1], [6.01, 6.32, 6.81], [5.43, 9.74, 13.24], [4.7, 13.26, 2.4], [10.55, 6.97, 0.21], [2.9, 5.65, 9.17], [1.72, 14.11, 5.54], [3.71, 13.25, 6.87], [6.7, 13.45, 9.57], [3.4, 3.34, 5.88], [12.3, 4.5, 5.91], [6.92, 9.52, 1.52], [2.44, 1.61, 4.42], [10.25, 12.43, 11.01], [9.09, 7.17, 3.63]], "Si": [[11.66, 9.07, 9.88], [7.13, 1.73, 12.4], [13.33, 11.55, 1.0], [0.43, 2.72, 3.6], [10.57, 4.78, 9.68], [13.78, 12.43, 9.74], [7.07, 11.06, 4.74], [13.97, 12.93, 12.09], [11.7, 11.4, 9.45], [9.14, 11.18, 6.05], [9.04, 1.45, 11.09], [13.98, 14.32, 6.4], [11.0, 8.09, 7.79], [14.11, 11.19, 4.72], [6.96, 11.0, 9.94], [9.83, 3.85, 3.17], [1.3, 12.47, 3.85], [8.66, 10.8, 11.56], [9.04, 14.06, 9.82], [10.88, 12.12, 7.36], [14.48, 6.8, 12.49], [12.49, 12.56, 5.7], [2.85, 5.37, 4.75], [3.38, 11.52, 3.41], [0.99, 11.16, 8.81]], "Te": [[1.08, 0.27, 12.28], [12.67, 3.83, 8.56], [5.99, 3.61, 5.93], [11.22, 1.59, 12.49], [4.09, 5.6, 2.62], [6.23, 7.49, 14.36], [6.56, 8.59, 4.14], [7.63, 0.59, 0.02], [11.44, 5.71, 2.54], [11.06, 12.61, 0.52], [13.95, 0.26, 8.89], [13.08, 7.22, 6.65], [1.45, 9.09, 10.15], [4.57, 10.96, 5.66], [10.54, 12.94, 4.18], [7.57, 4.49, 2.27], [14.18, 10.71, 13.28], [0.41, 5.27, 4.07], [5.2, 9.39, 10.65], [7.67, 9.79, 7.88], [6.1, 14.36, 7.12], [3.51, 3.01, 13.93], [2.71, 3.01, 8.38], [4.17, 13.19, 14.38], [9.88, 8.59, 11.67], [13.07, 1.73, 5.02], [11.23, 5.24, 11.97], [7.42, 11.48, 13.59], [10.58, 1.59, 2.35], [4.51, 1.3, 2.89], [0.14, 13.53, 1.86], [9.66, 9.11, 1.8], [8.83, 3.0, 9.13], [1.02, 10.07, 6.49], [3.49, 9.54, 1.95], [10.03, 0.0, 7.56], [13.44, 7.34, 0.14], [14.1, 2.53, 1.23], [6.78, 4.21, 12.65], [7.24, 12.73, 2.85], [2.5, 7.14, 13.12], [3.09, 12.52, 9.26], [9.62, 4.11, 5.64], [10.48, 9.09, 5.46], [5.27, 0.55, 11.14], [13.45, 9.69, 2.77], [5.66, 5.68, 9.46], [3.32, 7.03, 6.6], [0.21, 4.23, 12.24], [9.21, 6.45, 8.42]]}}, "density": {"method": "The volume that VASP's r²SCAN+rVV10 gave after the learned potential's quench.", "known_error": "It was about 4% under the measured density in 32 chalcogenide glasses and films.", "g_per_cm3": 4.81}, "thermal_conductivity": {"method": "Calculated by the harmonic theory of Allen and Feldman, in r²SCAN+rVV10 without spin, by our plane-wave PAW DFT code. That relaxed the cell's atoms again at its volume, to 0.003 eV/Å, and found its force constants by perturbation theory, at 300 eV and Γ. They were interpolated to 4×4×4 wavevectors, with the long-ranged forces of the Born charges. A mode's diffusivity sums its couplings to the others by the heat flux, and we gave that sum's delta function a Gaussian's standard deviation of 0.38 meV, which is four spacings of the lower half of the modes. The modes have Bose–Einstein statistics, and the structure is frozen at every temperature. Anharmonicity, the long free paths of sound waves, any electrons' heat and a film's interfaces are left out.", "known_error": "It usually reads low, and it failed its check on changes. For about 35 chalcogenide glasses and films at room temperature, it gave a median of about 0.75 of the measured value, and 0.6 to 1.15 for eight in ten. Most bulk selenides read about 0.7, as did Ge₂Sb₂Te₅, the best-measured film, while one laboratory's films and two Te-rich glasses mostly read high. It followed the changes among bulk Ge–Ga–Se glasses, but among like tellurides it did worse than assuming none. Other temperatures are unchecked, and many such glasses soften or crystallise below 600 K.", "at_300_k_w_per_m_k": 0.149, "along_x_y_and_z_at_300_k_w_per_m_k": [0.146, 0.132, 0.168], "by_temperature_w_per_m_k": {"100 K": 0.136, "150 K": 0.143, "200 K": 0.146, "250 K": 0.148, "300 K": 0.149, "400 K": 0.15, "500 K": 0.15, "600 K": 0.15}}, "dielectric_response": {"method": "Perturbation theory in r²SCAN+rVV10 by our DFT code, on one shifted k-point, with the ions' part from the harmonic modes at Γ. One soft mode can dominate that part in a cell.", "known_error": "These weren't checked against measurements, and defect levels in a quenched cell's gap can inflate them. In 99 chalcogenide cells the electronic constant was a median 6% above that of a method in VASP, and the static one 9%. In this cell, the program warned that the k-points may be too few for this response.", "electronic_dielectric_constant": 13.3, "static_dielectric_constant": 20.4, "mean_born_charges_e": {"Ge": 1.72, "Si": 1.26, "Te": -1.49}}, "run_times": ["r²SCAN+rVV10 relaxation, perturbation theory with a field and Allen–Feldman sums in our DFT code (100 atoms): 917 s on 16 vCPUs (AMD EPYC)."]}